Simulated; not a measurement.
{"formula": "ScVO4", "space_group": "Cmcm", "property": "surface energy and band edges", "of": {"face": "(1 1 2)", "termination": "O, with O at 0.12 Å, O at 0.26 Å and VO at 0.49 Å beneath it as cut"}, "method": {"name": "r²SCAN on a slab, with HSE06 for the band edges that are marked so", "program": "dft", "known_error": "In our tests on ten faces, ionisation energies were on average 0.4 eV off in HSE06 and 0.8 in r²SCAN, and up to 1.1 and 1.7 too low (MgO), and seven faces' affinities 0.3 and 0.4 eV off on average, and up to 0.9 and 1.2; the surface energy is untested."}, "notes": ["The band edges are the crystal's own, and leave out the face's states in the gap.", "The cut breaks 6.9 Sc–O (2.14 Å) and 3.4 V–O (1.66 Å) bonds per nm², for the two new faces together.", "The slab is bare and stoichiometric. A learned potential (PET-OMat) chose its cut and starting positions, from which r²SCAN relaxed it, with its middle held. A reconstruction may have been missed.", "The remaining notes are on the crystal's structure and ground state.", "In our tests on thirteen oxides of pentavalent V, the gap in r²SCAN was from 13% narrower than the measured one to 30% wider, and more often wider."], "caution": "Some of these results are doubtful; see the notes after them.", "values": {"surface_energy_J_per_m2": 0.72, "ionisation_energy_eV": 8.16, "electron_affinity_eV": 4.72, "ionisation_energy_hse06_eV": 8.92, "electron_affinity_hse06_eV": 4.29, "gap_at_face_eV": 2.79, "filled_surface_states_above_valence_top_eV": 0.65, "tensile_surface_stress_averaged_over_directions_N_per_m": 1.7, "outer_atoms_move_out_from_slab_middle_A": {"O": 0.53}}, "structure": {"cell": {"a": 5.682, "b": 8.43, "c": 6.518}, "sites": [["Sc", "4a", 0, 0, 0], ["V", "4c", 0, 0.3599, 0.25], ["O", "8f", 0, 0.2449, 0.0433], ["O", "8g", 0.24, 0.9752, 0.25]], "relaxed_in": "r²SCAN", "starting_structure": "a calculated one from the Open Quantum Materials Database", "slab": {"atoms": 72, "thickness_A": 16.1, "surface_cell": {"a": 5.08, "b": 11.53, "gamma": 96.3}}}, "ground_state": {"method": "r²SCAN", "program": "dft", "energy_above_hull_meV_per_atom": 13, "magnetic_order": "none"}, "notes_on_the_results": {"notes": ["Relaxing forms new V–O bonds of 1.74 Å in place of severed ones.", "It moves O atoms by up to 2.0 Å, so the values are of a face that has rearranged, and may no longer end as it was cut.", "The remaining notes are on the crystal's structure and ground state.", "The crystal lies 13 meV per atom above another structure of this formula, a measured one (COD 4501809) in space group I4_1/amd."]}, "run_times": {"this_property": ["The learned potential PET-OMat, first guess at the structure, which DFT may not use (12 atoms): 11 s on 4 vCPUs (AMD EPYC).", "The learned potential PET-OMat, screening and relaxations of candidate slabs, 3 runs (at most 128 atoms): from 1.9 min (1 face) to 11 min (13 faces) on 16 vCPUs (AMD EPYC), summing to 16 min.", "r²SCAN relaxation in a fixed cell, 6 runs (cell with vacuum): from 28 s (48 atoms, 8 k-points, 6 steps) to 1.9 min (120 atoms, 6 k-points, 8 steps) on 16 vCPUs (AMD EPYC), summing to 4.9 min.", "r²SCAN single point, 9 runs (cell with vacuum): from 11 s (48 atoms, 6 k-points) to 82 s (120 atoms, 8 k-points) on 16 vCPUs (AMD EPYC), summing to 3.9 min.", "r²SCAN single point, 3 runs: from 8 s (12 atoms, 72 k-points) to 13 s (24 atoms, 48 k-points) on 4 vCPUs (AMD EPYC), summing to 34 s.", "r²SCAN single point with band energies, 3 runs (bands at 22 k-points, cell with vacuum): from 44 s (72 atoms, 12 k-points) to 3.2 min (120 atoms, 8 k-points) on 16 vCPUs (AMD EPYC), summing to 4.8 min.", "r²SCAN single point with band energies, 2 runs (12 atoms, bands at 1 k-point): 6 s (45 k-points) and 6 s (48 k-points) on 4 vCPUs (AMD EPYC).", "HSE06 single point with band energies (12 atoms, 45 k-points, bands at 5 k-points): 13 s on 16 vCPUs (AMD EPYC).", "HSE06 single point, 3 runs (cell with vacuum): from 47 s to 90 s (both of those: 48 atoms, 6 k-points) on 16 vCPUs (AMD EPYC), summing to 3.7 min.", "Together these used 8.9 vCPU-hours.", "These runs were for 3 cuts of its faces together."]}}